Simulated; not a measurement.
{"formula": "Rb2Sc2NpTe6", "space_group": "C2/m", "property": "magnetic ground state among collinear orders", "method": {"name": "r²SCAN+rVV10", "program": "dft", "known_error": "On compounds of Ce, Yb and the actinides in our tests, it told rightly whether a magnet has a net moment or is an antiferromagnet in 29 of 41, and gave moments to 30 of 43 that have no magnetic order."}, "notes": ["The moments are spins alone, and a site's is that within a sphere whose radius is about 0.4 of its atom's shortest bond.", "A label such as Te1 counts that element's sites, in the structure's order.", "The values with spin–orbit coupling rest on a further run, with no atom moved and the spins started along c. All the others leave it out. A small change in an actinide's spin doesn't show that the coupling matters little.", "A partly filled 5f shell has several states in r²SCAN, and a calculation can end in one that is up to 0.1 eV per atom above the lowest, with another gap and another ranking of the magnetic orders.", "The moments on neptunium are the spins alone, without the orbital moment, which opposes the spin and is usually as large or larger. The real moments on neptunium, and their order, may be quite different, or they may vanish.", "With moments on an open 5f shell, the gap in r²SCAN+rVV10 was typically one to two thirds of HSE06's in our tests, both without spin–orbit coupling, which may narrow them.", "With spin–orbit coupling a gap in r²SCAN+rVV10 is usually too narrow, so it needn't be nearer the real one than the gap without."], "caution": "Some of these results are doubtful; see the notes after them.", "structure": {"cell": {"a": 7.387, "b": 12.852, "c": 8.954, "beta": 105.66}, "sites": [["Rb", "4g", 0, 0.1633, 0], ["Sc", "4h", 0, 0.3323, 0.5], ["Np", "2c", 0, 0, 0.5], ["Te", "4i", 0.2828, 0, 0.3062], ["Te", "8j", 0.2364, 0.1703, 0.6944]], "relaxed_in": "r²SCAN+rVV10", "starting_structure": "a calculated one from the Alexandria database"}, "values": {"magnetic_order": "antiferromagnetic", "kind_of_order_is_decided_in_this_method": true, "net_moment_μB_per_formula_unit": 0.0, "site_moments_μB": {"Np": [3.28, -3.28], "Te1": [0.04, -0.04], "Te2": [0.04, -0.04]}, "with_spin_orbit": {"sizes_of_spin_moments_μB": {"Np": 3.11}}, "without_it_on_the_same_k_points": {"sizes_of_spin_moments_μB": {"Np": 3.29}}, "list_of_orders": [{"order": "the ground state's order (spins opposed in all of the Np–Np pairs at 7.39 Å, half at 7.41 Å and all at 8.95 Å)", "energy_meV_per_magnetic_atom": -6.5}, {"order": "spins opposed in all of the Np–Np pairs at 7.39 Å, half at 7.41 Å and none at 8.95 Å", "energy_meV_per_magnetic_atom": -6.4}, {"order": "spins opposed in none of the Np–Np pairs at 7.39 Å, none at 7.41 Å and all at 8.95 Å", "energy_meV_per_magnetic_atom": -0.3}, {"order": "parallel spins", "energy_meV_per_magnetic_atom": 0}]}, "ground_state": {"method": "r²SCAN+rVV10", "program": "dft", "energy_above_hull_meV_per_atom": 31}, "notes_on_the_results": {"notes": ["By their coarse meshes of k-points, the list's energies can be several meV off.", "Spins are opposed in all of the Np–Np pairs at 7.39 Å and in half at 7.41 Å. The spins form alternating (1 1 −1) layers, 5.7 Å apart. With its spins parallel, the net moment is 3.00 μB per formula unit, which counts the spin outside the spheres too.", "This is the lowest state found from six collinear starts. The list's distances and energies, per Np, are from rougher runs with fewer k-points, on the structure relaxed from parallel spins. With the full k-points, and relaxed only where that promised a gain, this state lies 6.2 meV per Np below parallel spins. Relaxing this order promised next to no gain, so its structure is the one to which the parallel start relaxed. The list leaves out further states, from +171 up.", "The ground state's band edges weren't searched for again with spin–orbit coupling, so its gap with that may be too wide."]}}